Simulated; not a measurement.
{"formula": "La3Co2Ge2", "space_group": "Immm", "property": "plasma frequency and Fermi velocity", "method": {"name": "r²SCAN", "program": "The DFT code and BoltzTraP2 26.3.1", "known_error": "In our tests on 28 metals, its plasma frequencies missed the measured ones by 13% in the median and were mostly too high, most of all in the magnets Fe and FeSn, at 1.7 and 2.6 times the measured."}, "notes": ["BoltzTraP2 interpolated the bands from 554 irreducible k-points. The sums over the Fermi surface are at 300 K, without spin–orbit coupling. The plasma frequency is Drude's, unscreened. All electrons are taken to have one mean free path λ, which isn't calculated. Correlations that make electrons heavier are left out.", "These are the figures of the magnetic order that is given, and can change much with that order.", "The remaining notes are on the crystal's structure and ground state.", "r²SCAN puts the magnetic metals Cr, Fe and Co too low in energy beside many of their compounds, so one that has been made can seem unstable, most of all where that element is among its competing phases.", "r²SCAN can give a metal moments that are too large, or that the real one lacks, and can choose the wrong order."], "values": {"plasma_frequency_eV": 2.31, "rms_fermi_velocity_1e5_m_per_s": 2.77, "resistivity_times_mean_free_path_1e-16_ohm_m2": 27.7, "lowest_plasma_frequency_eV": 2.1, "highest_plasma_frequency_eV": 2.64, "resistivity_times_mean_free_path_along_best_axis_1e-16_ohm_m2": 22.2, "resistivity_times_mean_free_path_along_worst_axis_1e-16_ohm_m2": 34.2, "spin_polarisation_of_current_percent": 2}, "structure": {"cell": {"a": 4.316, "b": 4.418, "c": 17.497}, "sites": [["La", "2a", 0, 0, 0], ["La", "4j", 0.5, 0, 0.1779], ["Co", "4i", 0, 0, 0.4357], ["Ge", "4j", 0.5, 0, 0.3675]], "relaxed_in": "r²SCAN", "starting_structure": "a calculated one from the Alexandria database"}, "ground_state": {"method": "r²SCAN", "program": "dft", "energy_above_hull_meV_per_atom": 131, "magnetic_order": "ferromagnetic"}, "notes_on_the_results": {"notes": ["The plasma frequency is 2.64 eV along a, 2.16 along b and 2.10 along c, with a root mean square of 2.31.", "The resistivity times λ is 22.2 × 10⁻¹⁶ Ω m² along a, 29.3 along b and 34.2 along c, with a harmonic mean of 27.7.", "The mean plasma frequency is 1.65 eV for the majority spin and 1.62 eV for the minority spin, which add in squares. In these sums the two spins have 0.29 and 0.35 states per eV and atom, with root-mean-square velocities of 2.94 and 2.62 × 10⁵ m/s. With one relaxation time, the current's spin polarisation is 2%, in favour of the majority spin."]}, "run_times": {"this_property": ["r²SCAN single point with band energies, 5 runs (7 atoms, 576 k-points, spin-polarised): from 23 s (bands at 98 k-points) to 34 s (bands at 554 k-points) on 16 vCPUs (AMD EPYC), summing to 2.4 min.", "BoltzTraP2, band interpolation and Boltzmann transport, 3 runs (7 atoms): from 3 s (14 bands, 98 irreducible k-points) to 5 s (14 bands, 554 irreducible k-points) on 4 vCPUs (Intel Xeon), summing to 12 s.", "Together these used 39 vCPU-minutes."]}}